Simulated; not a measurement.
{"formula": "Ba2ZrOSe3", "space_group": "Immm", "property": "band gap under pressure", "method": {"name": "r²SCAN+rVV10, from cells of slightly less and more volume with the shape and atoms relaxed, at 0 K", "program": "dft", "known_error": "In our tests of r²SCAN on nine mostly stiff crystals without moments, the gap's dE/d ln V was on average 1.0 eV from the measured one and its dE/dP 7 meV per GPa, though a soft crystal's error per GPa can be many times that."}, "notes": ["The remaining notes are on the crystal's structure and ground state.", "The gap in r²SCAN+rVV10 is typically 20 to 30% too narrow, by our tests."], "caution": "Some of these results are doubtful; see the notes after them.", "values": {"gap_slope_with_pressure_meV_per_GPa": -14.1, "gap_slope_with_log_volume_eV": 0.93, "least_direct_gap_slope_with_log_volume_eV": 0.93, "hydrostatic_bulk_modulus_GPa": 66.4}, "structure": {"cell": {"a": 4.147, "b": 5.289, "c": 16.981}, "sites": [["Ba", "4i", 0, 0, 0.353], ["Zr", "2a", 0, 0, 0], ["O", "2b", 0, 0.5, 0.5], ["Se", "2d", 0.5, 0, 0.5], ["Se", "4i", 0, 0, 0.1624]], "relaxed_in": "r²SCAN+rVV10", "starting_structure": "a calculated one from the Alexandria database"}, "ground_state": {"method": "r²SCAN+rVV10", "program": "dft", "energy_above_hull_meV_per_atom": 98, "band_gap_eV": 1.22, "magnetic_order": "none"}, "notes_on_the_results": {"notes": ["With 2% less and more volume (steps of 0.02 in ln V), and the shape and atoms relaxed, the pressure changes by +1.39 and −1.26 GPa, which is a bulk modulus of 66.4 GPa. Each 1% of volume changes a by 0.24%, b by 0.34% and c by 0.42%.", "The r²SCAN+rVV10 gap changes by −19 meV when squeezed and by +19 meV when stretched, so dE/d ln V is 0.93 eV and dE/dP is −14.1 meV per GPa.", "The gap stays direct, so the least direct gap has nearly the same slope.", "A slope of under 1 eV in the volume is within the method's error, so even its sign is unsure."]}, "run_times": {"this_property": ["r²SCAN+rVV10 relaxation in a fixed cell, 6 runs (7 atoms, 240 k-points): from 8 s (1 step) to 13 s (4 steps) on 16 vCPUs (AMD EPYC), summing to 63 s.", "r²SCAN+rVV10 single point with band energies, 3 runs (7 atoms, 64 k-points, bands at 43 k-points): 10 to 13 s each on 4 vCPUs (AMD EPYC), summing to 36 s.", "Together these used 19 vCPU-minutes."]}}